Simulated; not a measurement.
{"material": "amorphous AlBO₃ on InGaAs₂", "family": "amorphous insulators on silicon, germanium and other cubic channels", "design": {"channel": "InGaAs2", "host": "Al", "guest": "B", "share": 0.5, "nitrogen": 0}, "what": "one cell of amorphous AlBO₃", "formula": "Al26B26O78", "method": "Quenched from the melt with the learned potential PET-MAD, which also gave the vibrations, and relaxed with its cell in r²SCAN (our DFT code). The gap with vibrations is from one snapshot, so its difference from the gap at rest is noisy. A gap is at Γ. It passes over one filled level for every 20 anions, and up to as many empty ones that are spread over fewer than ten atoms. The optical permittivity is from r²SCAN in VASP.", "check_against_measurements": {"summary": "This method failed its check, against internal photoemission from one group on 12 channels and photoemission from seven groups on silicon. Between channels, a change in the insulator's conduction edge over the channel's valence edge was 0.68 eV off (root mean square), where 0.5 was allowed and predicting no change gives 0.70. A change of insulator was 0.69 eV off for electrons, against 0.64, and 0.87 for holes, against 0.92. Without silica, both were about twice as far off as predicting no change. Against internal photoemission, the conduction edges of insulators other than silica lay 0.5 eV too low on silicon, on average, and 0.5 eV too high on germanium. Barriers for holes were 0.7 eV too high on average, and Al₂O₃'s and HfO₂'s on silicon 0.9 to 2.3 eV too high. Nine of the alloy channels weren't compared, SiGe among them. The channel's gap, which the barrier for electrons subtracts, is unchecked, as are the density, the permittivity and the bonds.", "properties": {}}, "caveats": ["By our own rule, a cell is partly crystallised if its cations' strongest Bragg peak is over half a perfect crystal's. Glassy ones have 0.15 to 0.4 of it, and some lie between.", "The hybrid's gaps of these glasses can miss those of real films by about 2 eV either way. Silica's is 9.9 eV against a measured 8.9 (Afanas'ev and Stesmans, 2000)."], "quench_ps": 14.7, "partly_crystallised": false, "density_g_cm3": 2.352, "optical_permittivity_zz": 2.392, "gap_ev": {"r2scan": 5.184, "hse06": 6.319, "dielectric_dependent_pbe0": 8.767, "dielectric_dependent_pbe0_with_vibrations": 8.455}, "cations": {"Al": {"anions_around": 4.577, "median_bond_angstrom": 1.817}, "B": {"anions_around": 3.038, "median_bond_angstrom": 1.371}}, "largest_force_left_ev_angstrom": 0.057, "structure_from_learned_potential": {"lattice_angstrom": [[11.684, 0.0, 0.0], [0.0, 11.684, 0.0], [0.0, 0.0, 11.684]], "sites_fractional": [["O", 0.1628, 0.8443, 0.9755], ["O", 0.2677, 0.6147, 0.9626], ["Al", 0.5375, 0.0952, 0.8121], ["O", 0.6555, 0.5012, 0.4657], ["O", 0.1857, 0.2365, 0.2898], ["B", 0.1142, 0.4979, 0.5906], ["O", 0.1656, 0.0125, 0.6044], ["O", 0.5712, 0.4367, 0.8871], ["O", 0.2996, 0.3092, 0.1418], ["Al", 0.4946, 0.3717, 0.777], ["O", 0.8905, 0.3635, 0.3048], ["Al", 0.7731, 0.1127, 0.2052], ["O", 0.9775, 0.0305, 0.535], ["Al", 0.8816, 0.4239, 0.1662], ["O", 0.6739, 0.1834, 0.5308], ["Al", 0.9735, 0.1903, 0.0106], ["O", 0.0428, 0.1632, 0.6761], ["B", 0.0648, 0.0708, 0.6087], ["Al", 0.5615, 0.0785, 0.1168], ["O", 0.2579, 0.2605, 0.7344], ["Al", 0.9217, 0.2041, 0.7744], ["Al", 0.3636, 0.5543, 0.2672], ["Al", 0.9702, 0.0189, 0.1656], ["Al", 0.9085, 0.4911, 0.7274], ["O", 0.7338, 0.452, 0.1493], ["O", 0.8363, 0.9686, 0.2182], ["Al", 0.0379, 0.4567, 0.9791], ["O", 0.4648, 0.6932, 0.2101], ["O", 0.4727, 0.1791, 0.0715], ["B", 0.2209, 0.5814, 0.0728], ["Al", 0.412, 0.8331, 0.1808], ["O", 0.3494, 0.8553, 0.526], ["O", 0.5498, 0.8336, 0.4967], ["O", 0.6241, 0.6247, 0.1033], ["O", 0.0045, 0.754, 0.8775], ["O", 0.1626, 0.544, 0.4922], ["O", 0.1509, 0.4934, 0.0728], ["O", 0.9441, 0.5574, 0.1337], ["B", 0.259, 0.6077, 0.4854], ["Al", 0.2033, 0.7381, 0.2819], ["B", 0.6803, 0.4704, 0.8868], ["B", 0.5853, 0.5447, 0.384], ["O", 0.9281, 0.8492, 0.6135], ["B", 0.2559, 0.3187, 0.2562], ["O", 0.3928, 0.8222, 0.9978], ["B", 0.3272, 0.21, 0.8146], ["B", 0.5738, 0.6456, 0.2043], ["O", 0.3252, 0.6304, 0.5748], ["O", 0.822, 0.7626, 0.2212], ["O", 0.2648, 0.0697, 0.1291], ["O", 0.2889, 0.1573, 0.9078], ["O", 0.5659, 0.061, 0.6704], ["O", 0.4153, 0.4809, 0.1449], ["O", 0.172, 0.4077, 0.647], ["Al", 0.6088, 0.1821, 0.3797], ["B", 0.0505, 0.7984, 0.9749], ["O", 0.7523, 0.4426, 0.7936], ["O", 0.851, 0.2714, 0.4862], ["O", 0.3632, 0.3839, 0.972], ["O", 0.1547, 0.8305, 0.4147], ["O", 0.0438, 0.2105, 0.879], ["O", 0.5068, 0.9352, 0.1014], ["B", 0.7931, 0.8625, 0.2656], ["O", 0.8698, 0.658, 0.7495], ["B", 0.8353, 0.289, 0.37], ["Al", 0.2284, 0.948, 0.4877], ["B", 0.4412, 0.8516, 0.4539], ["O", 0.6269, 0.6166, 0.3041], ["B", 0.3677, 0.3974, 0.0867], ["B", 0.9451, 0.66, 0.8407], ["O", 0.7977, 0.6442, 0.518], ["Al", 0.5915, 0.9431, 0.3696], ["O", 0.2892, 0.6478, 0.3737], ["O", 0.3602, 0.3569, 0.5666], ["O", 0.2796, 0.0403, 0.3895], ["O", 0.4988, 0.2733, 0.3729], ["O", 0.2967, 0.408, 0.3218], ["O", 0.9583, 0.3475, 0.0502], ["O", 0.5057, 0.7615, 0.6817], ["O", 0.7041, 0.1089, 0.0651], ["B", 0.4645, 0.9139, 0.9865], ["O", 0.5561, 0.054, 0.4654], ["Al", 0.3292, 0.1807, 0.0492], ["Al", 0.9441, 0.6973, 0.1756], ["Al", 0.826, 0.7438, 0.6276], ["B", 0.5872, 0.8023, 0.6138], ["O", 0.6965, 0.815, 0.6391], ["O", 0.5982, 0.382, 0.6673], ["O", 0.49, 0.9803, 0.8983], ["O", 0.2622, 0.8496, 0.1929], ["O", 0.9508, 0.867, 0.4143], ["Al", 0.3619, 0.7499, 0.6524], ["B", 0.9512, 0.9174, 0.526], ["O", 0.6155, 0.0674, 0.2606], ["Al", 0.2804, 0.7642, 0.9138], ["O", 0.3566, 0.4411, 0.7541], ["O", 0.2822, 0.7682, 0.7712], ["Al", 0.1681, 0.9532, 0.0984], ["O", 0.0939, 0.9905, 0.2412], ["O", 0.0446, 0.0365, 0.0367], ["O", 0.4719, 0.5107, 0.3808], ["Al", 0.2791, 0.4718, 0.885], ["B", 0.5984, 0.0949, 0.5689], ["O", 0.9089, 0.1564, 0.1536], ["Al", 0.4093, 0.3729, 0.4286], ["O", 0.0479, 0.7317, 0.2883], ["O", 0.9568, 0.351, 0.7496], ["B", 0.7488, 0.5431, 0.5231], ["O", 0.1431, 0.4153, 0.871], ["O", 0.9996, 0.7995, 0.0779], ["B", 0.6969, 0.5343, 0.0789], ["O", 0.4465, 0.2216, 0.7943], ["B", 0.7344, 0.1443, 0.951], ["O", 0.0151, 0.5353, 0.6293], ["B", 0.7868, 0.2147, 0.568], ["O", 0.7334, 0.5342, 0.9662], ["Al", 0.1064, 0.3027, 0.768], ["O", 0.8094, 0.1883, 0.6753], ["O", 0.7844, 0.465, 0.6105], ["B", 0.0443, 0.8142, 0.3762], ["Al", 0.2079, 0.0897, 0.2751], ["O", 0.25, 0.6325, 0.1739], ["O", 0.7145, 0.8741, 0.3474], ["O", 0.7502, 0.2149, 0.3185], ["B", 0.2921, 0.3727, 0.6602], ["O", 0.4518, 0.8812, 0.3369], ["O", 0.6518, 0.1573, 0.876], ["O", 0.9653, 0.5506, 0.8784], ["O", 0.8459, 0.1623, 0.9204], ["B", 0.7019, 0.4219, 0.687]]}, "structure_after_r2scan": {"lattice_angstrom": [[12.053, 0.044, 0.051], [0.044, 11.34, 0.093], [0.051, 0.093, 11.521]], "sites_fractional": [["O", 0.1597, 0.8442, 0.9771], ["O", 0.2644, 0.6159, 0.9609], ["Al", 0.5402, 0.1035, 0.8139], ["O", 0.6556, 0.5043, 0.4664], ["O", 0.1829, 0.2445, 0.2926], ["B", 0.1103, 0.5007, 0.5868], ["O", 0.1727, 0.009, 0.6136], ["O", 0.5667, 0.4472, 0.8897], ["O", 0.3047, 0.3093, 0.1454], ["Al", 0.4893, 0.3839, 0.7795], ["O", 0.8954, 0.3587, 0.3018], ["Al", 0.7722, 0.1051, 0.202], ["O", 0.0008, 0.0286, 0.5224], ["Al", 0.8829, 0.4218, 0.1624], ["O", 0.6776, 0.189, 0.5346], ["Al", 0.971, 0.1852, 0.007], ["O", 0.0482, 0.1684, 0.6672], ["B", 0.0762, 0.0714, 0.6063], ["Al", 0.5641, 0.0795, 0.1143], ["O", 0.2577, 0.2613, 0.7362], ["Al", 0.9248, 0.1992, 0.7695], ["Al", 0.3708, 0.5558, 0.2661], ["Al", 0.9689, 0.011, 0.167], ["Al", 0.9065, 0.4939, 0.7239], ["O", 0.7413, 0.4646, 0.1608], ["O", 0.8381, 0.9586, 0.2214], ["Al", 0.0356, 0.4625, 0.9844], ["O", 0.4615, 0.6942, 0.208], ["O", 0.4709, 0.1781, 0.07], ["B", 0.2209, 0.58, 0.0732], ["Al", 0.4067, 0.8384, 0.1815], ["O", 0.3508, 0.8525, 0.5256], ["O", 0.5452, 0.8267, 0.4958], ["O", 0.6227, 0.6325, 0.1023], ["O", 0.0027, 0.7621, 0.8749], ["O", 0.157, 0.5489, 0.4857], ["O", 0.1513, 0.4917, 0.0747], ["O", 0.9529, 0.5537, 0.1209], ["B", 0.2557, 0.6055, 0.4845], ["Al", 0.2054, 0.7351, 0.2835], ["B", 0.6748, 0.4732, 0.8895], ["B", 0.5847, 0.5491, 0.386], ["O", 0.9034, 0.8712, 0.616], ["B", 0.2589, 0.3216, 0.2594], ["O", 0.385, 0.8303, 0.9988], ["B", 0.3289, 0.2092, 0.8143], ["B", 0.5705, 0.6521, 0.2037], ["O", 0.3142, 0.6225, 0.5794], ["O", 0.8305, 0.7465, 0.2307], ["O", 0.2588, 0.0734, 0.1313], ["O", 0.2935, 0.1502, 0.9081], ["O", 0.5692, 0.0617, 0.6732], ["O", 0.424, 0.4798, 0.1438], ["O", 0.1703, 0.4109, 0.6461], ["Al", 0.616, 0.1828, 0.379], ["B", 0.0487, 0.8038, 0.9736], ["O", 0.7459, 0.4406, 0.7973], ["O", 0.8541, 0.2644, 0.4843], ["O", 0.3611, 0.3845, 0.9709], ["O", 0.1547, 0.8253, 0.4199], ["O", 0.0412, 0.2016, 0.8736], ["O", 0.5061, 0.9342, 0.1013], ["B", 0.7949, 0.8497, 0.2691], ["O", 0.8693, 0.6646, 0.7472], ["B", 0.8385, 0.2836, 0.3672], ["Al", 0.2286, 0.9443, 0.4918], ["B", 0.4403, 0.8503, 0.4528], ["O", 0.6222, 0.6271, 0.3056], ["B", 0.3731, 0.3973, 0.0871], ["B", 0.9446, 0.6663, 0.8374], ["O", 0.7955, 0.6497, 0.5159], ["Al", 0.5936, 0.9354, 0.369], ["O", 0.2946, 0.6483, 0.375], ["O", 0.3568, 0.3561, 0.5663], ["O", 0.275, 0.0402, 0.3903], ["O", 0.5052, 0.2725, 0.3746], ["O", 0.3048, 0.4095, 0.3249], ["O", 0.9572, 0.344, 0.0465], ["O", 0.5007, 0.7397, 0.6788], ["O", 0.7033, 0.1072, 0.0613], ["B", 0.464, 0.9161, 0.986], ["O", 0.5711, 0.0509, 0.4666], ["Al", 0.3309, 0.1807, 0.0499], ["Al", 0.952, 0.6933, 0.1765], ["Al", 0.8154, 0.7521, 0.6268], ["B", 0.5796, 0.7908, 0.6147], ["O", 0.6836, 0.8098, 0.6438], ["O", 0.5942, 0.3915, 0.6702], ["O", 0.496, 0.9809, 0.896], ["O", 0.2609, 0.8517, 0.1953], ["O", 0.955, 0.8548, 0.4199], ["Al", 0.3603, 0.7425, 0.6524], ["B", 0.9527, 0.9206, 0.5244], ["O", 0.6194, 0.0648, 0.2579], ["Al", 0.278, 0.7697, 0.9138], ["O", 0.3508, 0.4473, 0.7538], ["O", 0.2838, 0.777, 0.7696], ["Al", 0.1661, 0.9556, 0.0999], ["O", 0.0909, 0.9907, 0.2445], ["O", 0.0447, 0.0363, 0.038], ["O", 0.4757, 0.5128, 0.3833], ["Al", 0.2711, 0.4701, 0.8851], ["B", 0.6057, 0.0955, 0.5717], ["O", 0.9034, 0.1498, 0.1502], ["Al", 0.4144, 0.3716, 0.431], ["O", 0.0549, 0.7268, 0.2876], ["O", 0.9545, 0.3509, 0.747], ["B", 0.7466, 0.5465, 0.5222], ["O", 0.1384, 0.4138, 0.8733], ["O", 0.9967, 0.8051, 0.0781], ["B", 0.6985, 0.5416, 0.0839], ["O", 0.4447, 0.2277, 0.7947], ["B", 0.7355, 0.1459, 0.9458], ["O", 0.0122, 0.5381, 0.6241], ["B", 0.7904, 0.2083, 0.5677], ["O", 0.7312, 0.5329, 0.9694], ["Al", 0.1037, 0.3014, 0.7651], ["O", 0.8174, 0.1713, 0.6726], ["O", 0.7808, 0.4656, 0.6119], ["B", 0.0488, 0.8073, 0.38], ["Al", 0.2004, 0.0927, 0.2783], ["O", 0.2538, 0.6291, 0.1742], ["O", 0.7122, 0.8624, 0.3457], ["O", 0.7531, 0.2119, 0.3166], ["B", 0.289, 0.3739, 0.6601], ["O", 0.4525, 0.8854, 0.3355], ["O", 0.6539, 0.1675, 0.8725], ["O", 0.9649, 0.5535, 0.8754], ["O", 0.845, 0.1589, 0.9167], ["B", 0.6971, 0.4249, 0.6901]]}, "run_times": ["r²SCAN and HSE06 on the channel's crystal in our DFT code (8 atoms): 279 s on 16 vCPUs (AMD EPYC).", "melt, quench and vibrations of the glass with PET-MAD, 6 runs (130 atoms): 977 to 2,703 s each on 4 vCPUs (AMD EPYC, Intel Xeon).", "r²SCAN relaxation of the glass in our DFT code, 6 runs (130 atoms): 220 to 573 s each on 16 vCPUs (AMD EPYC, Intel Xeon).", "levels of the glass in our DFT code, once with HSE06 and twice with dielectric-dependent PBE0, 6 runs (130 atoms): 246 to 554 s each on 16 vCPUs (AMD EPYC, Intel Xeon).", "melt and quench of the insulator on the channel with PET-MAD, 10 runs (275 atoms): 902 to 1,653 s each on 16 vCPUs (AMD EPYC, Intel Xeon).", "r²SCAN relaxation of the stack in our DFT code, 10 runs (275 atoms): 171 to 714 s each on 16 vCPUs (AMD EPYC, Intel Xeon)."]}